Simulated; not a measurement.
{"formula": "Ta2P3Se8", "space_group": "Pbam", "property": "plasma frequency and Fermi velocity", "method": {"name": "r²SCAN+rVV10", "program": "The DFT code and BoltzTraP2 26.3.1", "known_error": "In our tests on 28 metals, its plasma frequencies missed the measured ones by 13% in the median and were mostly too high, most of all in the magnets Fe and FeSn, at 1.7 and 2.6 times the measured."}, "notes": ["BoltzTraP2 interpolated the bands from 78 irreducible k-points. The sums over the Fermi surface are at 300 K, without spin–orbit coupling. The plasma frequency is Drude's, unscreened. All electrons are taken to have one mean free path λ, which isn't calculated. Correlations that make electrons heavier are left out."], "caution": "Some of these results are doubtful; see the notes after them.", "values": {"plasma_frequency_eV": 2.91, "rms_fermi_velocity_1e5_m_per_s": 5.17, "resistivity_times_mean_free_path_1e-16_ohm_m2": 33.0, "lowest_plasma_frequency_eV": 1.12, "highest_plasma_frequency_eV": 4.73, "resistivity_times_mean_free_path_along_best_axis_1e-16_ohm_m2": 13.5, "resistivity_times_mean_free_path_along_worst_axis_1e-16_ohm_m2": 131}, "structure": {"cell": {"a": 10.568, "b": 17.077, "c": 3.34}, "sites": [["Ta", "4g", 0.2212, 0.1047, 0], ["P", "2b", 0, 0, 0.5], ["P", "4h", 0.1248, 0.6847, 0.5], ["Se", "4g", 0.027, 0.6014, 0], ["Se", "4g", 0.2611, 0.2594, 0], ["Se", "4h", 0.0436, 0.1428, 0.5], ["Se", "4h", 0.2379, 0.9885, 0.5]], "relaxed_in": "r²SCAN+rVV10", "starting_structure": "a calculated one from the Alexandria database"}, "ground_state": {"method": "r²SCAN+rVV10", "program": "dft", "energy_above_hull_meV_per_atom": 119, "magnetic_order": "none"}, "notes_on_the_results": {"notes": ["The plasma frequency is 4.73 eV along c, 1.33 along a and 1.12 along b, with a root mean square of 2.91. On their own k-mesh, these sums have 0.28 states per eV and atom at the Fermi level.", "The resistivity times λ is 13.5 × 10⁻¹⁶ Ω m² along c, 112 along a and 131 along b, with a harmonic mean of 33.0.", "Its free electrons move almost only along one direction. Such a metal often opens a gap by a Peierls distortion, which needs a larger cell or less symmetry than the relaxation allows."]}, "run_times": {"this_property": ["r²SCAN+rVV10 single point with band energies, 3 runs (26 atoms, 84 k-points): from 38 s (bands at 78 k-points) to 83 s (bands at 320 k-points) on 16 vCPUs, summing to 2.8 min.", "BoltzTraP2, band interpolation and Boltzmann transport, 2 runs (26 atoms, 8 bands): 2 s (78 irreducible k-points) and 3 s (34 irreducible k-points) on 4 vCPUs (Intel Xeon).", "Together these used 44 vCPU-minutes."]}}